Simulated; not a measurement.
{"formula": "FrVBr3", "space_group": "P6_3/mmc", "property": "altermagnetism and spin splitting", "method": {"name": "r²SCAN+U+rVV10 (U = 1 eV on V)", "program": "our DFT code", "known_error": "Its classing of a given order agreed with a second analysis for all 137 antiferromagnets in our tests, so it is as sure as the calculated order and structure."}, "notes": ["These values belong to the calculated collinear order, which may well not be the real one, and another order would have others.", "The values leave out spin–orbit coupling.", "The remaining notes are on the crystal's structure and ground state.", "Nearly all the compounds of Fr from which the hull is built are copies of like elements' compounds, so a missing competing phase is likelier than usual.", "In our tests on five chlorides and bromides, the gap in r²SCAN with a U was up to 1.5 eV too narrow.", "r²SCAN+U+rVV10 can choose the wrong magnetic order, or give one to a crystal that really has none."], "caution": "Some of these results are doubtful; see the notes after them.", "structure": {"cell": {"a": 7.62, "c": 6.328}, "sites": [["Fr", "2c", "1/3", "2/3", 0.25], ["V", "2a", 0, 0, 0], ["Br", "6h", 0.8392, 0.6784, 0.25]], "relaxed_in": "r²SCAN+U+rVV10 (U = 1 eV on V)", "starting_structure": "a guess, made by putting other elements into another crystal's structure, with its cell estimated from like compounds, by learned potentials and a fit to DFT's volumes"}, "values": {"is_altermagnet": false, "largest_spin_moment_within_a_sphere_μB": 2.55, "best_other_order_less_best_altermagnet_meV_per_magnetic_atom": -0.5}, "ground_state": {"method": "r²SCAN+U+rVV10", "program": "our DFT code", "energy_above_hull_meV_per_atom": 0, "magnetic_order": "antiferromagnetic"}, "repeats": [{"of": "an analysis of altermagnetism", "report": ["VASP calculated it again in r²SCAN+U+rVV10, from its magnetic order and with no atom moved. The largest moment in an atom's sphere is 2.54 μB, where it was 2.55.", "Spin symmetry: it isn't an altermagnet, since a translation takes one spin's atoms to the other's, which makes the two spins' bands the same at every k-point. VASP made no search of its own for magnetic orders. It recalculated the best order that isn't an altermagnet and the ground state's best order that is one. Against the best order that isn't an altermagnet, that rival lies 0.5 meV per V higher. That compares the best order of each sort on the structure and k-points of the search's rougher runs, and so leaves out what each gains by relaxing."], "run_times": {"this_calculation": ["Our DFT code, r²SCAN+U+rVV10 single point (20 atoms, 18 k-points, spin-polarised): 62 s on 4 vCPUs (Intel Xeon)."]}}], "notes_on_the_results": {"notes": ["In the calculated order, spins are opposed in all of the V–V pairs at 3.16 Å. The real crystal's pattern can be another.", "It isn't an altermagnet, since a translation takes one spin's atoms to the other's, which makes the two spins' bands the same at every k-point. Of the orders that were searched, the best altermagnet lies within 0.5 meV per V of it, which is too close to rank. That compares the best order of each sort on the structure and k-points of the search's rougher runs, and so leaves out what each gains by relaxing. The two oppose about the same shares of the near pairs of spins, so a list of orders by those shares may show them as one."]}}